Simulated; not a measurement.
{"material": "amorphous Fe₈₀P₁₁Co₉", "nominal_atomic_percent": {"Co": 9.0, "Fe": 80.0, "P": 11.0}, "how_its_cells_were_made": "The learned potential PET-OMat-S 1.0 cooled 4 melts of about 100 atoms (starting temperature 1600 to 1700 K) at 18 K/ps, with its pressure corrected to DFT's, to 45% of their starting temperature, and then to 300 K in a few ps. VASP, in r²SCAN at one k-point, with collinear spin from a ferromagnetic start, then relaxed each glass's atoms and volume at 0 K. So fast a quench leaves more disorder than a real glass has, and the composition may really crystallise or unmix.", "cell": "Number 4 of 4. One cell's values scatter about the glass's.", "atoms_in_the_cell": {"Co": 9, "Fe": 80, "P": 11}, "structure": {"method": "A learned potential's quench, relaxed in r²SCAN by VASP.", "cubic_cell_side_angstrom": 10.609, "positions_angstrom": {"Co": [[3.05, 4.38, 1.63], [8.24, 8.94, 0.4], [7.34, 4.27, 10.44], [6.81, 6.47, 3.39], [1.33, 2.61, 2.06], [10.42, 3.0, 3.8], [10.25, 1.02, 2.51], [0.13, 9.1, 6.4], [10.33, 3.13, 7.96]], "Fe": [[10.25, 0.68, 7.93], [8.27, 5.76, 1.44], [2.95, 6.96, 9.04], [0.14, 1.8, 10.58], [3.75, 6.97, 0.99], [5.62, 5.34, 1.06], [4.35, 3.87, 5.41], [8.13, 0.18, 9.22], [4.09, 5.42, 7.5], [3.66, 4.81, 10.05], [8.76, 4.62, 3.52], [5.39, 6.62, 9.58], [8.73, 8.6, 4.77], [0.39, 7.02, 8.99], [2.25, 6.05, 3.01], [5.02, 2.88, 0.31], [6.06, 10.38, 7.87], [5.48, 6.23, 5.44], [4.38, 7.97, 7.14], [4.22, 0.19, 3.53], [5.82, 2.15, 4.48], [4.48, 8.79, 9.58], [8.86, 7.51, 7.47], [10.1, 7.34, 0.71], [9.26, 3.23, 1.42], [5.01, 9.99, 5.55], [3.91, 2.53, 2.84], [0.18, 9.59, 3.6], [6.13, 7.88, 1.02], [8.33, 10.2, 2.94], [1.42, 8.04, 2.04], [6.71, 3.61, 2.37], [1.64, 4.68, 8.76], [8.97, 3.6, 5.82], [8.76, 2.45, 9.46], [4.09, 9.28, 1.48], [8.12, 4.44, 8.17], [1.39, 7.68, 4.55], [8.44, 9.82, 7.04], [3.25, 1.73, 5.59], [10.21, 5.34, 7.37], [1.93, 8.64, 10.45], [8.12, 5.94, 5.59], [2.69, 2.33, 10.5], [3.71, 0.36, 9.77], [6.3, 2.16, 8.86], [8.63, 0.71, 0.9], [2.15, 4.08, 6.59], [2.0, 9.13, 8.08], [1.6, 1.1, 3.95], [2.72, 9.33, 5.63], [8.3, 6.64, 9.66], [8.22, 2.02, 3.59], [9.68, 0.59, 5.17], [3.69, 0.19, 7.46], [0.47, 5.13, 4.9], [6.63, 6.3, 7.58], [0.61, 2.45, 5.88], [9.86, 9.07, 9.19], [7.19, 0.17, 5.08], [6.12, 10.4, 0.06], [3.07, 5.99, 5.25], [0.27, 4.97, 2.16], [8.01, 1.7, 6.99], [3.97, 2.95, 8.13], [9.91, 6.82, 3.36], [4.14, 7.76, 3.75], [1.86, 1.83, 8.11], [1.59, 6.14, 0.34], [10.52, 9.81, 0.95], [6.21, 9.01, 3.4], [9.91, 4.88, 10.07], [6.27, 0.9, 2.39], [6.72, 8.3, 6.1], [1.71, 6.77, 6.95], [6.33, 3.89, 6.73], [6.97, 8.49, 8.9], [2.02, 0.27, 1.55], [2.24, 3.72, 4.05], [4.59, 5.12, 3.29]], "P": [[2.48, 9.44, 3.37], [1.2, 3.92, 0.3], [8.21, 7.99, 2.41], [10.19, 7.02, 5.73], [5.71, 4.41, 8.94], [5.45, 1.64, 6.66], [7.15, 2.2, 0.54], [6.67, 4.36, 4.53], [1.37, 0.15, 9.76], [4.25, 0.92, 1.25], [1.36, 0.35, 6.34]]}}, "density": {"method": "The volume that VASP's r²SCAN gave after the learned potential's quench.", "known_error": "Against 31 measured amorphous metals it was 3% high on average, and its root-mean-square error in a change was 9%.", "g_per_cm3": 7.42}}